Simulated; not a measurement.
{"formula": "AgMgPdF6", "space_group": "C2/c", "property": "relaxed structure and formation energy", "method": {"name": "r²SCAN", "program": "dft", "known_error": "On oxides and halides in our tests, it missed measured formation enthalpies by 0.07 eV per atom and volumes by 1% on average. Its competing phases and elements may have used any of our builds. Put on one zero, their energies agreed within 0.13 meV per atom in nine of ten, but about one magnetic run in fifty ended in another state."}, "notes": ["A learned potential took the relaxation's first steps, and DFT finished it. No distortion of lower symmetry was looked for, except any that an order of spins or orbitals brings, so the crystal may be unstable against one.", "The hull is built from a list of measured and predicted phases of these elements, in the same method. Most of those were relaxed by a learned potential and then loosely by DFT, which in a few left the potential's cell as it was.", "In our tests the cohesive energies of 22 transition metals missed by 0.4 eV per atom on average, and a compound carries its elements' errors in proportion.", "A label such as F1 counts that element's sites, in the structure's order.", "Our list of phases has no other structure of this formula, so none was compared.", "r²SCAN can choose the wrong magnetic order, or give one to a crystal that really has none."], "caution": "Some of these results are doubtful; see the notes after them.", "structure": {"cell": {"a": 5.424, "b": 9.112, "c": 10.096, "beta": 90.45}, "sites": [["Ag", "4a", 0, 0, 0], ["Mg", "4e", 0, 0.3252, 0.25], ["Pd", "4e", 0, 0.6611, 0.25], ["F", "8f", 0.1401, 0.4962, 0.1466], ["F", "8f", 0.1574, 0.1801, 0.1366], ["F", "8f", 0.1765, 0.1842, 0.6479]], "relaxed_in": "r²SCAN", "before_relaxation": {"source": "a calculated one from the Alexandria database", "space_group": "P-31c", "cell": {"a": 5.417, "c": 10.14}, "sites": [["Ag", "2b", 0, 0, 0], ["Mg", "2c", "1/3", "2/3", 0.25], ["Pd", "2d", "2/3", "1/3", 0.25], ["F", "12i", 0.0086, 0.3597, 0.1424]]}}, "values": {"formation_energy_eV_per_atom": -2.165, "energy_above_hull_meV_per_atom": 66, "cohesive_energy_eV_per_atom": 3.72, "band_gap_eV": 0.29, "gap_is_direct": false, "least_direct_gap_eV": 0.36, "density_g_per_cm3": 4.69, "volume_Å3_per_atom": 13.86, "magnetic_order": "ferromagnetic", "kind_of_order_is_decided_in_this_method": null, "net_moment_μB_per_formula_unit": 1.0, "dimensions_of_bonding": 3, "is_polar": false, "nearest_neighbours_Å": {"Mg–F": 1.95, "Pd–F": 1.98, "Ag–F": 2.3}, "neighbours": {"Ag": "6 F (2 at 2.30, 2 at 2.44 and 2 at 2.46 Å) [AgF₆ octahedron, angles 86 to 94°]", "Mg": "6 F (2 at 1.95 and 4 at 2.03 Å) [MgF₆ octahedron, angles 80 to 96°]", "Pd": "6 F (2 at 1.98, 2 at 1.99 and 2 at 2.18 Å) [PdF₆ octahedron, angles 79 to 96°]", "F1": "1 Pd at 1.98 Å, 1 Mg at 2.03 Å and 1 Ag at 2.46 Å", "F2": "1 Mg at 1.95 Å, 1 Pd at 2.18 Å and 1 Ag at 2.30 Å", "F3": "1 Pd at 1.99 Å, 1 Mg at 2.03 Å and 1 Ag at 2.44 Å"}, "shortest_distances_of_other_pairs_Å": {"Mg–Pd": 3.06, "Ag–Mg": 3.89, "Ag–Pd": 3.97}, "lowest_mixture_of_other_formulas": [{"formula": "Ag2PdF6", "space_group": "P4_2/mnm", "share_of_atoms": 0.5, "formation_energy_eV_per_atom": -1.435, "structure_is_from": "OQMD"}, {"formula": "MgF2", "space_group": "P4_2/mnm", "share_of_atoms": 0.333, "formation_energy_eV_per_atom": -3.835, "structure_is_from": "the Materials Project"}, {"formula": "PdF2", "space_group": "Pa-3", "share_of_atoms": 0.167, "formation_energy_eV_per_atom": -1.412, "structure_is_from": "the Materials Project"}], "energy_above_that_mixture_meV_per_atom": 66}, "notes_on_the_results": {"notes": ["The crystal's relaxation began in space group P-31c with 18 atoms in the primitive cell, and didn't keep that symmetry.", "Through its 6 F, Ag shares corners with 6 Mg and 6 Pd. Through its 6 F, Mg shares edges with 3 Pd, and corners with 6 Ag. Through its 6 F, Pd shares edges with 3 Mg, and corners with 6 Ag.", "The formation energy is relative to fcc Ag, hcp Mg, fcc Pd (ferromagnetic in r²SCAN, unlike the real metal; the moments lower that metal by about 10 meV per Pd atom) and F₂ molecules.", "The PdF₂ in the mixture lies 2 meV per atom below its usual form, which is in space group P4_2/mnm (COD 2310524).", "The band gap is indirect, from Γ to the zone-boundary point k = (0, 1, 0). Both edges of the gap belong to the majority spin. The least direct gap within one spin lies at Γ. Here k is in the reciprocal axes of the conventional cell.", "Without a U, the gap in r²SCAN of a compound with moments on an open d shell can be several times too narrow.", "The search for the ground state also went on from the structure and moments of another calculation of this crystal, which had ended lower than its usual starts, and whose times aren't counted here.", "An antiferromagnet with a longer period may be lower."]}, "run_times": {"relaxation_and_ground_state": ["The learned potential PET-MAD, first guess at the structure, which DFT may not use (18 atoms): 13 s on 4 vCPUs (AMD EPYC).", "r²SCAN single point, 3 runs (18 atoms): from 15 s (144 k-points, light settings) to 18 s (48 k-points, spin-polarised) on 4 vCPUs (AMD EPYC), summing to 49 s.", "r²SCAN single point, 17 runs (spin-polarised): from 7 s (18 atoms, 144 k-points, light settings) to 68 s (36 atoms, 250 k-points) on 16 vCPUs (AMD EPYC), summing to 5.9 min.", "r²SCAN relaxation, 5 runs (spin-polarised): from 17 s (18 atoms, 196 k-points, 6 steps) to 1.8 min (36 atoms, 90 k-points, 11 steps) on 16 vCPUs (AMD EPYC), summing to 5.8 min.", "r²SCAN single point, 2 runs (18 atoms, 180 k-points, spin-polarised): 75 s each on 4 vCPUs (Intel Xeon).", "r²SCAN relaxation (18 atoms, 75 k-points, spin-polarised, 8 steps): 1.9 min on 4 vCPUs (Intel Xeon).", "r²SCAN relaxation (18 atoms, 180 k-points, spin-polarised, 2 steps): 44 s on 16 vCPUs (Intel Xeon).", "r²SCAN single point with band energies, 2 runs (18 atoms, 180 k-points, spin-polarised): 67 s (bands at 32 k-points) and 1.9 min (bands at 152 k-points) on 4 vCPUs (Intel Xeon).", "Together these used 3.9 vCPU-hours."]}}